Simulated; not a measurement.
{"series": "on amorphous SiO₂ with 4.1 OH per nm²: SiMe₃L binds at O–H and loses L as HL", "what_changes": "the ligand L", "about": "These values are gathered from the members' own records, and the series may have further members that aren't given here. A pair of members is compared in the methods that have both. The methods disagree on it if two put it in opposite orders, each by more than any stated margin, and it's otherwise too close to tell if one is within that margin. Signs are counted likewise. A percentage is null where the mean size is within the margin. Agreement between methods doesn't show that they're right.", "quantities": [{"quantity": "the barrier from the lowest earlier minimum on the surface to the saddle, in eV", "methods_and_checks": ["Plane-wave PAW DFT on slabs in the DFT code, with no zero-point terms. A learned potential proposed the structures, r²SCAN+rVV10 converged them, and any other method is a single point on those. This sort of step missed our check against measurements. Against 4 measured apparent activation energies, of silanes with silica's OH and of water with Al–CH₃, with zero-point terms added, r²SCAN+rVV10 was off by 0.27 eV on average (31% of their mean size), and too low in 2. On the same structures the error was 0.26 eV (30%) in HSE06-D3(BJ), 0.28 eV (33%) in rev-vdW-DF2, 0.48 eV (56%) in RPBE. Of 5 differences over 0.3 eV between those cases, r²SCAN+rVV10 had the right sign in 3, and was off by 0.45 eV (55%) on average. One reference was measured in supercritical CO₂, and one is our slope through two measured rates. No barrier of a metal precursor, or on a nitride, was checked. As a rough test of energies, one molecule's ligand exchanges in r²SCAN+rVV10 released this share of a whole cycle's measured heat, which includes the film's condensation: 72% for Al₂O₃. RPBE has no dispersion term, so can put a state that dispersion binds, as it does a large adsorbed molecule, far too high. The methods' agreement is therefore also counted without it. A value “on a cluster” is a hybrid's on the slab, corrected to the named method on a cluster that is cut from it, and so isn't independent of that hybrid's."], "members": [{"member": "Cl", "note": "It lies at whichever site of one amorphous patch its own search chose, so a difference from another member can be that of their sites.", "r²SCAN+rVV10": 1.25, "CCSD(T) on a cluster": 1.38, "HSE06-D3(BJ)": 1.42, "rev-vdW-DF2": 1.29, "RPBE": 1.31, "ωB97M-V": 1.3}, {"member": "NC₄H₈", "note": "Its own record lists a doubt. It lies at whichever site of one amorphous patch its own search chose, so a difference from another member can be that of their sites.", "r²SCAN+rVV10": 0.48, "CCSD(T) on a cluster": 0.41, "HSE06-D3(BJ)": 0.53, "rev-vdW-DF2": 0.59, "RPBE": 0.88, "ωB97M-V": 0.42}, {"member": "NEt₂", "note": "Only a later part of the step has a saddle."}, {"member": "NHSiMe₃", "note": "It lies at whichever site of one amorphous patch its own search chose, so a difference from another member can be that of their sites.", "r²SCAN+rVV10": 0.6, "CCSD(T) on a cluster": 0.53, "HSE06-D3(BJ)": 0.65, "rev-vdW-DF2": 0.64, "RPBE": 0.77, "ωB97M-V": 0.51}, {"member": "NMe₂", "note": "Only a later part of the step has a saddle."}, {"member": "OEt", "note": "It lies at whichever site of one amorphous patch its own search chose, so a difference from another member can be that of their sites.", "r²SCAN+rVV10": 1.31, "CCSD(T) on a cluster": 1.32, "HSE06-D3(BJ)": 1.36, "rev-vdW-DF2": 1.33, "RPBE": 1.69, "ωB97M-V": 1.27}, {"member": "OMe", "note": "It lies at whichever site of one amorphous patch its own search chose, so a difference from another member can be that of their sites.", "r²SCAN+rVV10": 1.44, "CCSD(T) on a cluster": 1.51, "HSE06-D3(BJ)": 1.54, "rev-vdW-DF2": 1.41, "RPBE": 1.34, "ωB97M-V": 1.46}], "agreement": {"margin": 0.03, "all methods but CCSD(T) on a cluster and RPBE": {"on_each_member's_sign": {"agree": 5, "disagree": 0}, "on_each_pair's_order": {"agree": 9, "disagree": 1}}, "all methods": {"on_each_member's_sign": {"agree": 5, "disagree": 0}, "on_each_pair's_order": {"agree": 6, "disagree": 3, "too_close_to_tell": 1}}, "HSE06-D3(BJ) against r²SCAN+rVV10": {"on_each_member's_sign": {"agree": 5, "disagree": 0}, "on_each_pair's_order": {"agree": 9, "disagree": 1}, "mean_difference": 0.084, "mean_absolute_difference_as_percent_of_the_mean_size": 8.3, "mean_absolute_difference_in_changes_between_members_as_percent_of_their_mean_size": 11.0}, "rev-vdW-DF2 against r²SCAN+rVV10": {"on_each_member's_sign": {"agree": 5, "disagree": 0}, "on_each_pair's_order": {"agree": 10, "disagree": 0}, "mean_difference": 0.036, "mean_absolute_difference_as_percent_of_the_mean_size": 4.7, "mean_absolute_difference_in_changes_between_members_as_percent_of_their_mean_size": 11.4}, "ωB97M-V against r²SCAN+rVV10": {"on_each_member's_sign": {"agree": 5, "disagree": 0}, "on_each_pair's_order": {"agree": 9, "disagree": 0, "too_close_to_tell": 1}, "mean_difference": -0.024, "mean_absolute_difference_as_percent_of_the_mean_size": 5.1, "mean_absolute_difference_in_changes_between_members_as_percent_of_their_mean_size": 13.7}, "CCSD(T) on a cluster against r²SCAN+rVV10": {"on_each_member's_sign": {"agree": 5, "disagree": 0}, "on_each_pair's_order": {"agree": 9, "disagree": 1}, "mean_difference": 0.014, "mean_absolute_difference_as_percent_of_the_mean_size": 6.9, "mean_absolute_difference_in_changes_between_members_as_percent_of_their_mean_size": 20.5}, "RPBE against r²SCAN+rVV10": {"on_each_member's_sign": {"agree": 5, "disagree": 0}, "on_each_pair's_order": {"agree": 7, "disagree": 2, "too_close_to_tell": 1}, "mean_difference": 0.182, "mean_absolute_difference_as_percent_of_the_mean_size": 21.9, "mean_absolute_difference_in_changes_between_members_as_percent_of_their_mean_size": 50.2}}}, {"quantity": "the largest rise on the whole way from the reactants to the products, any desorption included, in eV", "methods_and_checks": ["Plane-wave PAW DFT on slabs in the DFT code, with no zero-point terms. A learned potential proposed the structures, r²SCAN+rVV10 converged them, and any other method is a single point on those. This sort of step missed our check against measurements. Against 4 measured apparent activation energies, of silanes with silica's OH and of water with Al–CH₃, with zero-point terms added, r²SCAN+rVV10 was off by 0.27 eV on average (31% of their mean size), and too low in 2. On the same structures the error was 0.26 eV (30%) in HSE06-D3(BJ), 0.28 eV (33%) in rev-vdW-DF2, 0.48 eV (56%) in RPBE. Of 5 differences over 0.3 eV between those cases, r²SCAN+rVV10 had the right sign in 3, and was off by 0.45 eV (55%) on average. One reference was measured in supercritical CO₂, and one is our slope through two measured rates. No barrier of a metal precursor, or on a nitride, was checked. As a rough test of energies, one molecule's ligand exchanges in r²SCAN+rVV10 released this share of a whole cycle's measured heat, which includes the film's condensation: 72% for Al₂O₃. RPBE has no dispersion term, so can put a state that dispersion binds, as it does a large adsorbed molecule, far too high. The methods' agreement is therefore also counted without it. A value “on a cluster” is a hybrid's on the slab, corrected to the named method on a cluster that is cut from it, and so isn't independent of that hybrid's."], "members": [{"member": "Cl", "note": "It lies at whichever site of one amorphous patch its own search chose, so a difference from another member can be that of their sites.", "r²SCAN+rVV10": 1.25, "CCSD(T) on a cluster": 1.38, "HSE06-D3(BJ)": 1.42, "rev-vdW-DF2": 1.29, "RPBE": 1.46, "ωB97M-V": 1.3}, {"member": "NC₄H₈", "note": "Its own record lists a doubt. It lies at whichever site of one amorphous patch its own search chose, so a difference from another member can be that of their sites.", "r²SCAN+rVV10": 0.92, "CCSD(T) on a cluster": 0.89, "HSE06-D3(BJ)": 0.95, "rev-vdW-DF2": 0.91, "RPBE": 0.88, "ωB97M-V": 0.88}, {"member": "NEt₂", "note": "Only a later part of the step has a saddle."}, {"member": "NHSiMe₃", "note": "It lies at whichever site of one amorphous patch its own search chose, so a difference from another member can be that of their sites.", "r²SCAN+rVV10": 0.66, "CCSD(T) on a cluster": 0.69, "HSE06-D3(BJ)": 0.74, "rev-vdW-DF2": 0.64, "RPBE": 0.91, "ωB97M-V": 0.72}, {"member": "NMe₂", "note": "Only a later part of the step has a saddle."}, {"member": "OEt", "note": "It lies at whichever site of one amorphous patch its own search chose, so a difference from another member can be that of their sites.", "r²SCAN+rVV10": 1.31, "CCSD(T) on a cluster": 1.32, "HSE06-D3(BJ)": 1.36, "rev-vdW-DF2": 1.33, "RPBE": 1.69, "ωB97M-V": 1.27}, {"member": "OMe", "note": "It lies at whichever site of one amorphous patch its own search chose, so a difference from another member can be that of their sites.", "r²SCAN+rVV10": 1.44, "CCSD(T) on a cluster": 1.51, "HSE06-D3(BJ)": 1.54, "rev-vdW-DF2": 1.41, "RPBE": 1.44, "ωB97M-V": 1.46}], "agreement": {"margin": 0.03, "all methods but CCSD(T) on a cluster and RPBE": {"on_each_member's_sign": {"agree": 5, "disagree": 0}, "on_each_pair's_order": {"agree": 9, "disagree": 1}}, "all methods": {"on_each_member's_sign": {"agree": 5, "disagree": 0}, "on_each_pair's_order": {"agree": 6, "disagree": 2, "too_close_to_tell": 2}}, "HSE06-D3(BJ) against r²SCAN+rVV10": {"on_each_member's_sign": {"agree": 5, "disagree": 0}, "on_each_pair's_order": {"agree": 9, "disagree": 1}, "mean_difference": 0.086, "mean_absolute_difference_as_percent_of_the_mean_size": 7.7, "mean_absolute_difference_in_changes_between_members_as_percent_of_their_mean_size": 16.9}, "rev-vdW-DF2 against r²SCAN+rVV10": {"on_each_member's_sign": {"agree": 5, "disagree": 0}, "on_each_pair's_order": {"agree": 10, "disagree": 0}, "mean_difference": 0.0, "mean_absolute_difference_as_percent_of_the_mean_size": 2.2, "mean_absolute_difference_in_changes_between_members_as_percent_of_their_mean_size": 9.2}, "ωB97M-V against r²SCAN+rVV10": {"on_each_member's_sign": {"agree": 5, "disagree": 0}, "on_each_pair's_order": {"agree": 9, "disagree": 0, "too_close_to_tell": 1}, "mean_difference": 0.01, "mean_absolute_difference_as_percent_of_the_mean_size": 3.8, "mean_absolute_difference_in_changes_between_members_as_percent_of_their_mean_size": 14.9}, "CCSD(T) on a cluster against r²SCAN+rVV10": {"on_each_member's_sign": {"agree": 5, "disagree": 0}, "on_each_pair's_order": {"agree": 9, "disagree": 1}, "mean_difference": 0.042, "mean_absolute_difference_as_percent_of_the_mean_size": 4.8, "mean_absolute_difference_in_changes_between_members_as_percent_of_their_mean_size": 19.5}, "RPBE against r²SCAN+rVV10": {"on_each_member's_sign": {"agree": 5, "disagree": 0}, "on_each_pair's_order": {"agree": 7, "disagree": 1, "too_close_to_tell": 2}, "mean_difference": 0.16, "mean_absolute_difference_as_percent_of_the_mean_size": 15.8, "mean_absolute_difference_in_changes_between_members_as_percent_of_their_mean_size": 55.9}}}, {"quantity": "the saddle's energy from the gas, in eV", "methods_and_checks": ["Plane-wave PAW DFT on slabs in the DFT code, with no zero-point terms. A learned potential proposed the structures, r²SCAN+rVV10 converged them, and any other method is a single point on those. This sort of step missed our check against measurements. Against 4 measured apparent activation energies, of silanes with silica's OH and of water with Al–CH₃, with zero-point terms added, r²SCAN+rVV10 was off by 0.27 eV on average (31% of their mean size), and too low in 2. On the same structures the error was 0.26 eV (30%) in HSE06-D3(BJ), 0.28 eV (33%) in rev-vdW-DF2, 0.48 eV (56%) in RPBE. Of 5 differences over 0.3 eV between those cases, r²SCAN+rVV10 had the right sign in 3, and was off by 0.45 eV (55%) on average. One reference was measured in supercritical CO₂, and one is our slope through two measured rates. No barrier of a metal precursor, or on a nitride, was checked. As a rough test of energies, one molecule's ligand exchanges in r²SCAN+rVV10 released this share of a whole cycle's measured heat, which includes the film's condensation: 72% for Al₂O₃. RPBE has no dispersion term, so can put a state that dispersion binds, as it does a large adsorbed molecule, far too high. The methods' agreement is therefore also counted without it. A value “on a cluster” is a hybrid's on the slab, corrected to the named method on a cluster that is cut from it, and so isn't independent of that hybrid's."], "members": [{"member": "Cl", "note": "It lies at whichever site of one amorphous patch its own search chose, so a difference from another member can be that of their sites.", "r²SCAN+rVV10": 0.44, "CCSD(T) on a cluster": 0.56, "HSE06-D3(BJ)": 0.46, "rev-vdW-DF2": 0.48, "RPBE": 1.46, "ωB97M-V": 0.46}, {"member": "NC₄H₈", "note": "Its own record lists a doubt. It lies at whichever site of one amorphous patch its own search chose, so a difference from another member can be that of their sites.", "r²SCAN+rVV10": -0.76, "CCSD(T) on a cluster": -0.78, "HSE06-D3(BJ)": -0.79, "rev-vdW-DF2": -0.66, "RPBE": 0.73, "ωB97M-V": -0.79}, {"member": "NEt₂", "note": "Only a later part of the step has a saddle."}, {"member": "NHSiMe₃", "note": "It lies at whichever site of one amorphous patch its own search chose, so a difference from another member can be that of their sites.", "r²SCAN+rVV10": -0.6, "CCSD(T) on a cluster": -0.54, "HSE06-D3(BJ)": -0.68, "rev-vdW-DF2": -0.57, "RPBE": 0.91, "ωB97M-V": -0.63}, {"member": "NMe₂", "note": "Only a later part of the step has a saddle."}, {"member": "OEt", "note": "It lies at whichever site of one amorphous patch its own search chose, so a difference from another member can be that of their sites.", "r²SCAN+rVV10": 0.27, "CCSD(T) on a cluster": 0.29, "HSE06-D3(BJ)": 0.27, "rev-vdW-DF2": 0.31, "RPBE": 1.55, "ωB97M-V": 0.23}, {"member": "OMe", "note": "It lies at whichever site of one amorphous patch its own search chose, so a difference from another member can be that of their sites.", "r²SCAN+rVV10": 0.4, "CCSD(T) on a cluster": 0.42, "HSE06-D3(BJ)": 0.41, "rev-vdW-DF2": 0.43, "RPBE": 1.44, "ωB97M-V": 0.37}], "agreement": {"margin": 0.03, "all methods but CCSD(T) on a cluster and RPBE": {"on_each_member's_sign": {"agree": 5, "disagree": 0}, "on_each_pair's_order": {"agree": 10, "disagree": 0}}, "all methods": {"on_each_member's_sign": {"agree": 3, "disagree": 2}, "on_each_pair's_order": {"agree": 7, "disagree": 2, "too_close_to_tell": 1}}, "HSE06-D3(BJ) against r²SCAN+rVV10": {"on_each_member's_sign": {"agree": 5, "disagree": 0}, "on_each_pair's_order": {"agree": 10, "disagree": 0}, "mean_difference": -0.016, "mean_absolute_difference_as_percent_of_the_mean_size": 5.7, "mean_absolute_difference_in_changes_between_members_as_percent_of_their_mean_size": 7.1}, "rev-vdW-DF2 against r²SCAN+rVV10": {"on_each_member's_sign": {"agree": 5, "disagree": 0}, "on_each_pair's_order": {"agree": 10, "disagree": 0}, "mean_difference": 0.048, "mean_absolute_difference_as_percent_of_the_mean_size": 9.7, "mean_absolute_difference_in_changes_between_members_as_percent_of_their_mean_size": 4.4}, "ωB97M-V against r²SCAN+rVV10": {"on_each_member's_sign": {"agree": 5, "disagree": 0}, "on_each_pair's_order": {"agree": 10, "disagree": 0}, "mean_difference": -0.022, "mean_absolute_difference_as_percent_of_the_mean_size": 6.1, "mean_absolute_difference_in_changes_between_members_as_percent_of_their_mean_size": 3.5}, "CCSD(T) on a cluster against r²SCAN+rVV10": {"on_each_member's_sign": {"agree": 5, "disagree": 0}, "on_each_pair's_order": {"agree": 10, "disagree": 0}, "mean_difference": 0.04, "mean_absolute_difference_as_percent_of_the_mean_size": 9.7, "mean_absolute_difference_in_changes_between_members_as_percent_of_their_mean_size": 9.4}, "RPBE against r²SCAN+rVV10": {"on_each_member's_sign": {"agree": 3, "disagree": 2}, "on_each_pair's_order": {"agree": 7, "disagree": 2, "too_close_to_tell": 1}, "mean_difference": 1.27, "mean_absolute_difference_as_percent_of_the_mean_size": 256.7, "mean_absolute_difference_in_changes_between_members_as_percent_of_their_mean_size": 42.1}}}, {"quantity": "the adsorption energy, in eV", "methods_and_checks": ["Plane-wave PAW DFT on slabs in the DFT code, with no zero-point terms. A learned potential proposed the structures, r²SCAN+rVV10 converged them, and any other method is a single point on those. This sort of step missed our check against measurements. Against 4 measured apparent activation energies, of silanes with silica's OH and of water with Al–CH₃, with zero-point terms added, r²SCAN+rVV10 was off by 0.27 eV on average (31% of their mean size), and too low in 2. On the same structures the error was 0.26 eV (30%) in HSE06-D3(BJ), 0.28 eV (33%) in rev-vdW-DF2, 0.48 eV (56%) in RPBE. Of 5 differences over 0.3 eV between those cases, r²SCAN+rVV10 had the right sign in 3, and was off by 0.45 eV (55%) on average. One reference was measured in supercritical CO₂, and one is our slope through two measured rates. No barrier of a metal precursor, or on a nitride, was checked. As a rough test of energies, one molecule's ligand exchanges in r²SCAN+rVV10 released this share of a whole cycle's measured heat, which includes the film's condensation: 72% for Al₂O₃. RPBE has no dispersion term, so can put a state that dispersion binds, as it does a large adsorbed molecule, far too high. The methods' agreement is therefore also counted without it. A value “on a cluster” is a hybrid's on the slab, corrected to the named method on a cluster that is cut from it, and so isn't independent of that hybrid's."], "members": [{"member": "Cl", "note": "It lies at whichever site of one amorphous patch its own search chose, so a difference from another member can be that of their sites.", "r²SCAN+rVV10": -0.81, "CCSD(T) on a cluster": -0.83, "HSE06-D3(BJ)": -0.96, "rev-vdW-DF2": -0.8, "RPBE": 0.15, "ωB97M-V": -0.84}, {"member": "NC₄H₈", "note": "Its own record lists a doubt. It lies at whichever site of one amorphous patch its own search chose, so a difference from another member can be that of their sites.", "r²SCAN+rVV10": -1.2, "CCSD(T) on a cluster": -1.16, "HSE06-D3(BJ)": -1.27, "rev-vdW-DF2": -1.16, "RPBE": -0.14, "ωB97M-V": -1.16}, {"member": "NEt₂", "note": "Its own record lists a doubt. Its path starts with one bond already parted, for which no saddle was located. Its barrier is out of a deeper well, in which a bond has already changed. It lies at whichever site of one amorphous patch its own search chose, so a difference from another member can be that of their sites.", "r²SCAN+rVV10": -1.04, "CCSD(T) on a cluster": -1.03, "HSE06-D3(BJ)": -1.1, "rev-vdW-DF2": -0.97, "RPBE": 0.11, "ωB97M-V": -1.02}, {"member": "NHSiMe₃", "note": "It lies at whichever site of one amorphous patch its own search chose, so a difference from another member can be that of their sites.", "r²SCAN+rVV10": -1.11, "CCSD(T) on a cluster": -1.05, "HSE06-D3(BJ)": -1.25, "rev-vdW-DF2": -1.06, "RPBE": 0.27, "ωB97M-V": -1.08}, {"member": "NMe₂", "note": "Its own record lists a doubt. Its path starts with one bond already parted, for which no saddle was located. Its barrier is out of a deeper well, in which a bond has already changed. It lies at whichever site of one amorphous patch its own search chose, so a difference from another member can be that of their sites.", "r²SCAN+rVV10": -1.01, "CCSD(T) on a cluster": -0.96, "HSE06-D3(BJ)": -1.05, "rev-vdW-DF2": -0.97, "RPBE": -0.21, "ωB97M-V": -0.95}, {"member": "OEt", "note": "It lies at whichever site of one amorphous patch its own search chose, so a difference from another member can be that of their sites.", "r²SCAN+rVV10": -1.04, "CCSD(T) on a cluster": -1.03, "HSE06-D3(BJ)": -1.09, "rev-vdW-DF2": -1.01, "RPBE": -0.14, "ωB97M-V": -1.04}, {"member": "OMe", "note": "It lies at whichever site of one amorphous patch its own search chose, so a difference from another member can be that of their sites.", "r²SCAN+rVV10": -1.04, "CCSD(T) on a cluster": -1.09, "HSE06-D3(BJ)": -1.13, "rev-vdW-DF2": -0.98, "RPBE": 0.09, "ωB97M-V": -1.09}], "agreement": {"margin": 0.03, "all methods but CCSD(T) on a cluster and RPBE": {"on_each_member's_sign": {"agree": 7, "disagree": 0}, "on_each_pair's_order": {"agree": 13, "disagree": 0, "too_close_to_tell": 8}}, "all methods": {"on_each_member's_sign": {"agree": 3, "disagree": 4}, "on_each_pair's_order": {"agree": 7, "disagree": 10, "too_close_to_tell": 4}}, "HSE06-D3(BJ) against r²SCAN+rVV10": {"on_each_member's_sign": {"agree": 7, "disagree": 0}, "on_each_pair's_order": {"agree": 14, "disagree": 0, "too_close_to_tell": 7}, "mean_difference": -0.0857, "mean_absolute_difference_as_percent_of_the_mean_size": 8.3, "mean_absolute_difference_in_changes_between_members_as_percent_of_their_mean_size": 39.4}, "rev-vdW-DF2 against r²SCAN+rVV10": {"on_each_member's_sign": {"agree": 7, "disagree": 0}, "on_each_pair's_order": {"agree": 15, "disagree": 0, "too_close_to_tell": 6}, "mean_difference": 0.0429, "mean_absolute_difference_as_percent_of_the_mean_size": 4.1, "mean_absolute_difference_in_changes_between_members_as_percent_of_their_mean_size": 18.2}, "ωB97M-V against r²SCAN+rVV10": {"on_each_member's_sign": {"agree": 7, "disagree": 0}, "on_each_pair's_order": {"agree": 14, "disagree": 0, "too_close_to_tell": 7}, "mean_difference": 0.01, "mean_absolute_difference_as_percent_of_the_mean_size": 3.2, "mean_absolute_difference_in_changes_between_members_as_percent_of_their_mean_size": 36.5}, "CCSD(T) on a cluster against r²SCAN+rVV10": {"on_each_member's_sign": {"agree": 7, "disagree": 0}, "on_each_pair's_order": {"agree": 12, "disagree": 1, "too_close_to_tell": 8}, "mean_difference": 0.0143, "mean_absolute_difference_as_percent_of_the_mean_size": 3.3, "mean_absolute_difference_in_changes_between_members_as_percent_of_their_mean_size": 36.5}, "RPBE against r²SCAN+rVV10": {"on_each_member's_sign": {"agree": 3, "disagree": 4}, "on_each_pair's_order": {"agree": 8, "disagree": 6, "too_close_to_tell": 7}, "mean_difference": 1.05, "mean_absolute_difference_as_percent_of_the_mean_size": 101.8, "mean_absolute_difference_in_changes_between_members_as_percent_of_their_mean_size": 175.9}}}, {"quantity": "the reaction energy, in eV", "methods_and_checks": ["Plane-wave PAW DFT on slabs in the DFT code, with no zero-point terms. A learned potential proposed the structures, r²SCAN+rVV10 converged them, and any other method is a single point on those. This sort of step missed our check against measurements. Against 4 measured apparent activation energies, of silanes with silica's OH and of water with Al–CH₃, with zero-point terms added, r²SCAN+rVV10 was off by 0.27 eV on average (31% of their mean size), and too low in 2. On the same structures the error was 0.26 eV (30%) in HSE06-D3(BJ), 0.28 eV (33%) in rev-vdW-DF2, 0.48 eV (56%) in RPBE. Of 5 differences over 0.3 eV between those cases, r²SCAN+rVV10 had the right sign in 3, and was off by 0.45 eV (55%) on average. One reference was measured in supercritical CO₂, and one is our slope through two measured rates. No barrier of a metal precursor, or on a nitride, was checked. As a rough test of energies, one molecule's ligand exchanges in r²SCAN+rVV10 released this share of a whole cycle's measured heat, which includes the film's condensation: 72% for Al₂O₃. RPBE has no dispersion term, so can put a state that dispersion binds, as it does a large adsorbed molecule, far too high. The methods' agreement is therefore also counted without it. A value “on a cluster” is a hybrid's on the slab, corrected to the named method on a cluster that is cut from it, and so isn't independent of that hybrid's."], "members": [{"member": "Cl", "note": "In RPBE another of its products lies lower. It lies at whichever site of one amorphous patch its own search chose, so a difference from another member can be that of their sites.", "r²SCAN+rVV10": -0.32, "HSE06-D3(BJ)": -0.37, "rev-vdW-DF2": -0.29, "RPBE": 0.27, "ωB97M-V": -0.35}, {"member": "NC₄H₈", "note": "Its own record lists a doubt. It lies at whichever site of one amorphous patch its own search chose, so a difference from another member can be that of their sites.", "r²SCAN+rVV10": -0.97, "CCSD(T) on a cluster": -0.98, "HSE06-D3(BJ)": -1.02, "rev-vdW-DF2": -0.89, "RPBE": -0.58, "ωB97M-V": -0.98}, {"member": "NEt₂", "note": "Its own record lists a doubt. In RPBE another of its products lies lower. Its barrier is out of a deeper well, in which a bond has already changed. It lies at whichever site of one amorphous patch its own search chose, so a difference from another member can be that of their sites.", "r²SCAN+rVV10": -1.09, "HSE06-D3(BJ)": -1.13, "rev-vdW-DF2": -1.0, "RPBE": -0.72, "ωB97M-V": -1.06}, {"member": "NHSiMe₃", "note": "In RPBE another of its products lies lower. It lies at whichever site of one amorphous patch its own search chose, so a difference from another member can be that of their sites.", "r²SCAN+rVV10": -0.88, "HSE06-D3(BJ)": -0.9, "rev-vdW-DF2": -0.81, "RPBE": -0.45, "ωB97M-V": -0.87}, {"member": "NMe₂", "note": "Its own record lists a doubt. In RPBE another of its products lies lower. Its barrier is out of a deeper well, in which a bond has already changed. It lies at whichever site of one amorphous patch its own search chose, so a difference from another member can be that of their sites.", "r²SCAN+rVV10": -1.06, "HSE06-D3(BJ)": -1.11, "rev-vdW-DF2": -0.96, "RPBE": -0.61, "ωB97M-V": -1.06}, {"member": "OEt", "note": "It lies at whichever site of one amorphous patch its own search chose, so a difference from another member can be that of their sites.", "r²SCAN+rVV10": -0.46, "CCSD(T) on a cluster": -0.5, "HSE06-D3(BJ)": -0.56, "rev-vdW-DF2": -0.43, "RPBE": -0.06, "ωB97M-V": -0.49}, {"member": "OMe", "note": "It lies at whichever site of one amorphous patch its own search chose, so a difference from another member can be that of their sites.", "r²SCAN+rVV10": -0.46, "CCSD(T) on a cluster": -0.51, "HSE06-D3(BJ)": -0.58, "rev-vdW-DF2": -0.43, "RPBE": -0.05, "ωB97M-V": -0.5}], "agreement": {"margin": 0.03, "all methods but RPBE and CCSD(T) on a cluster": {"on_each_member's_sign": {"agree": 7, "disagree": 0}, "on_each_pair's_order": {"agree": 19, "disagree": 0, "too_close_to_tell": 2}}, "all methods": {"on_each_member's_sign": {"agree": 6, "disagree": 1}, "on_each_pair's_order": {"agree": 18, "disagree": 0, "too_close_to_tell": 3}}, "HSE06-D3(BJ) against r²SCAN+rVV10": {"on_each_member's_sign": {"agree": 7, "disagree": 0}, "on_each_pair's_order": {"agree": 19, "disagree": 0, "too_close_to_tell": 2}, "mean_difference": -0.0614, "mean_absolute_difference_as_percent_of_the_mean_size": 8.2, "mean_absolute_difference_in_changes_between_members_as_percent_of_their_mean_size": 10.4}, "rev-vdW-DF2 against r²SCAN+rVV10": {"on_each_member's_sign": {"agree": 7, "disagree": 0}, "on_each_pair's_order": {"agree": 19, "disagree": 0, "too_close_to_tell": 2}, "mean_difference": 0.0614, "mean_absolute_difference_as_percent_of_the_mean_size": 8.2, "mean_absolute_difference_in_changes_between_members_as_percent_of_their_mean_size": 9.5}, "ωB97M-V against r²SCAN+rVV10": {"on_each_member's_sign": {"agree": 7, "disagree": 0}, "on_each_pair's_order": {"agree": 19, "disagree": 0, "too_close_to_tell": 2}, "mean_difference": -0.01, "mean_absolute_difference_as_percent_of_the_mean_size": 2.9, "mean_absolute_difference_in_changes_between_members_as_percent_of_their_mean_size": 8.0}, "RPBE against r²SCAN+rVV10": {"on_each_member's_sign": {"agree": 6, "disagree": 1}, "on_each_pair's_order": {"agree": 18, "disagree": 0, "too_close_to_tell": 3}, "mean_difference": 0.434, "mean_absolute_difference_as_percent_of_the_mean_size": 58.0, "mean_absolute_difference_in_changes_between_members_as_percent_of_their_mean_size": 20.1}, "CCSD(T) on a cluster against r²SCAN+rVV10": {"on_each_member's_sign": {"agree": 3, "disagree": 0}, "on_each_pair's_order": {"agree": 2, "disagree": 0, "too_close_to_tell": 1}, "mean_difference": -0.0333, "mean_absolute_difference_as_percent_of_the_mean_size": 5.3, "mean_absolute_difference_in_changes_between_members_as_percent_of_their_mean_size": 7.8}}}]}